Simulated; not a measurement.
{"material": "amorphous SiO₂/largely crystalline HfO₂ with an oxide layer of 75% Ga and 25% Be", "family": "dipole layers between amorphous silica and largely crystalline hafnia", "design": {"dopant": "Be", "codopant": "Ga", "share": 75}, "added_cations_1e14_per_cm2": {"Be": 1.81, "Ga": 5.44}, "method": "Learned potentials made this structure. NEP89 quenched the two films, and PET-MAD relaxed them, and then, with every mass set to 25 u, melted the middle of the stack at 5000 K, held it at 3200 K for 4.5 ps, cooled it to 1400 K in 9 ps and then to 100 K, and relaxed it. r²SCAN at 500 eV (PAW, Γ point, dipole correction) then relaxed it for up to 12 steps, towards 0.12 eV/Å. Atoms tagged 0 stayed where the potentials put them, and those tagged 2 moved as one body. The undoped stacks' and crystalline oxides' values were calculated beforehand in the DFT code, with the same PAW files. A threshold shift is the vacuum step of a blank, which is the same stack with a layer of HfO₂, less this stack's.", "check_against_measurements": "This method missed its check: for six elements, differences between mean shifts were 0.32 V off, where 0.25 was allowed and predicting no change gives 0.44. That supports a large change's direction, and not its size. The other quantities are unchecked. No measured shift was compared for Be. No measured shift was compared for Ga.", "limits": "There is no silicon channel, gate metal or fixed charge, and the layer was put at the interface by hand. The potentials have no explicit long-range electrostatics. PET-MAD's energies favour large dipoles more than r²SCAN's do, so it probably exaggerates differences between layers. The slab's free faces can set its gap. The melt's height is fixed by an assumed volume for each oxide, which the added thickness mostly repeats.", "note": "This is one small glass. Its step scatters from glass to glass by 0.6 to 1.2 V, depending on the layer, so only the mean of many is a prediction. A state's shares are as the DFT code divides it among the atoms, and another division would give other shares.", "zero_of_the_shifts": "The blank only adds HfO₂ to HfO₂, which should shift nothing, yet its vacuum step lies 0.26 ± 0.05 V from that of the stack with no layer, for an unknown cause. So the zero of these shifts is unsure by about that much, and those from the blank were mostly more negative than the measured ones.", "threshold_shift_of_all_cells_V": {"mean": 0.163, "standard_error": 0.08, "cells": 128, "mean_from_the_stack_with_no_layer": 0.428}, "r2SCAN": {"vacuum_step_hafnia_less_silica_eV": -2.453, "slab_gap_eV": 3.28, "highest_filled_state_shares": {"O": 0.93, "Si": 0.05, "Hf": 0.0, "Be": 0.02, "Ga": 0.0}, "lowest_empty_state_shares": {"O": 0.39, "Si": 0.0, "Hf": 0.61, "Be": 0.0, "Ga": 0.0}, "threshold_shift_V": 1.537, "largest_force_left_eV_per_angstrom": 0.099, "dopants": {"Be": {"effective_coordination_number": 2.98, "oxygen_bond_angstrom": 1.523, "share_of_its_oxygens_on_Si": 0.67, "share_of_its_oxygens_on_Hf": 0.33}, "Ga": {"effective_coordination_number": 3.76, "oxygen_bond_angstrom": 1.845, "share_of_its_oxygens_on_Si": 0.58, "share_of_its_oxygens_on_Hf": 0.42}}, "Si_O_Si_bridges": 38, "oxygens_on_one_Si": 20, "O_O_bonds": 0}, "structure_from_the_learned_potentials": {"cell_angstrom": [10.5, 10.5, 29.0], "elements": "O O O O O O O O O O Si O O Si O Si O Si Si Si O O Si O Si Si O O O O O O O O O Si Si Si Si O O O O Si Si Si Si O O O O O O Si O Si Si Si O Si Si O O O Si O O O O O O O O O Hf O O Hf O O O O Hf Hf O Hf Hf O O O O O O O Hf Hf Hf O O O Hf O O O O Hf O O O O O Hf Hf O O O O Hf O O O Hf Hf O O Hf Hf O O O Hf O Hf O O Hf Hf O Hf O Hf O O O Be O O Ga O Ga Ga Ga Ga O O Ga O O Be O O O O", "tags": "1111110101100110011011001100011111101000000011001010110101000101010000002122121222221111211211111221122111122212122222112121221122222111112122111111111111111111111", "positions_angstrom": [[0.974, 1.652, 14.629], [6.577, 5.148, 13.185], [9.133, 9.747, 11.118], [1.838, 7.556, 11.948], [0.837, 6.012, 13.837], [6.189, 7.913, 19.878], [4.453, 9.65, 7.062], [2.093, 10.012, 13.046], [8.537, 1.467, 6.614], [10.012, 6.235, 11.49], [6.241, 4.941, 14.721], [7.376, 3.233, 5.301], [0.946, 4.693, 7.303], [5.506, 0.435, 16.746], [5.771, 0.342, 10.957], [6.876, 3.673, 9.224], [5.668, 2.308, 6.826], [6.75, 9.03, 14.889], [0.817, 2.53, 10.637], [7.638, 4.477, 6.342], [7.014, 4.591, 10.542], [7.035, 2.099, 9.569], [7.037, 1.801, 6.086], [3.736, 7.984, 9.121], [2.908, 8.677, 12.748], [10.144, 10.268, 9.931], [4.227, 7.091, 6.715], [0.634, 2.072, 6.894], [2.06, 8.692, 7.196], [10.007, 8.286, 13.097], [5.955, 3.454, 15.251], [4.567, 6.344, 10.866], [4.722, 5.562, 14.985], [10.158, 3.719, 10.651], [1.475, 5.574, 9.967], [10.15, 5.696, 7.326], [0.346, 6.993, 12.656], [1.544, 3.213, 7.632], [5.978, 0.838, 9.473], [6.539, 0.26, 5.709], [0.088, 8.867, 9.028], [5.784, 6.479, 8.691], [7.687, 3.846, 7.84], [4.573, 2.698, 7.952], [4.176, 7.113, 15.131], [5.145, 7.438, 9.791], [0.469, 8.68, 7.446], [9.09, 5.178, 6.201], [6.205, 8.372, 10.454], [5.279, 3.87, 8.866], [5.564, 7.914, 14.887], [10.352, 9.984, 6.67], [1.654, 2.707, 12.081], [9.006, 9.526, 12.75], [9.738, 0.863, 8.801], [10.182, 0.75, 14.905], [5.798, 6.813, 7.084], [10.375, 5.305, 10.198], [4.536, 1.378, 8.908], [9.944, 0.983, 7.2], [3.575, 8.362, 7.532], [7.69, 8.48, 16.148], [6.461, 5.6, 6.255], [4.946, 9.728, 17.666], [6.073, 9.755, 6.925], [9.442, 0.4, 13.484], [9.519, 5.755, 8.819], [6.605, 8.215, 6.773], [3.15, 3.108, 7.291], [6.627, 10.364, 8.341], [1.504, 2.949, 9.219], [10.481, 7.232, 6.929], [4.628, 1.346, 21.882], [9.757, 6.97, 15.844], [1.126, 8.067, 23.272], [1.123, 9.321, 21.688], [8.504, 9.504, 18.481], [6.375, 5.483, 22.171], [3.17, 7.747, 14.05], [1.128, 6.596, 21.884], [6.374, 4.108, 23.642], [8.122, 9.323, 21.689], [9.876, 5.484, 22.171], [4.628, 2.816, 23.273], [2.301, 4.363, 15.257], [1.328, 4.216, 19.473], [7.782, 1.131, 19.094], [5.319, 6.814, 17.431], [8.125, 6.599, 21.881], [3.23, 7.793, 19.307], [9.942, 4.93, 20.025], [1.129, 4.07, 21.692], [3.04, 6.927, 16.315], [6.548, 2.71, 19.729], [3.655, 6.153, 18.159], [1.312, 8.514, 19.462], [1.206, 1.117, 19.422], [2.878, 1.668, 23.699], [2.875, 4.109, 23.65], [8.102, 6.426, 18.484], [7.982, 4.48, 19.53], [9.871, 1.67, 23.699], [2.878, 6.92, 23.699], [6.141, 5.149, 20.053], [1.774, 5.206, 17.808], [4.074, 3.26, 15.825], [10.0, 4.568, 16.17], [6.375, 9.36, 23.647], [8.126, 1.351, 21.873], [4.626, 6.598, 21.88], [2.748, 10.339, 20.03], [9.873, 0.233, 22.172], [4.707, 3.518, 19.711], [6.374, 6.917, 23.698], [9.876, 6.919, 23.697], [4.632, 9.322, 21.687], [4.623, 4.071, 21.69], [2.875, 0.234, 22.171], [0.824, 7.586, 17.667], [8.565, 3.024, 18.318], [1.125, 1.346, 21.888], [4.789, 9.202, 19.554], [4.627, 8.067, 23.271], [9.817, 0.893, 20.082], [2.876, 9.36, 23.64], [8.126, 2.817, 23.268], [8.161, 8.134, 19.849], [2.714, 2.635, 19.796], [8.126, 4.075, 21.686], [6.38, 1.666, 23.696], [8.125, 8.068, 23.273], [9.874, 4.111, 23.643], [6.378, 0.231, 22.171], [3.073, 5.21, 20.022], [7.415, 5.636, 15.675], [1.088, 5.989, 16.015], [9.812, 8.731, 16.964], [6.022, 10.416, 15.277], [1.126, 2.819, 23.276], [6.341, 0.097, 20.079], [2.877, 5.481, 22.176], [9.871, 9.361, 23.644], [10.097, 7.81, 20.127], [4.358, 4.158, 17.811], [8.984, 5.652, 15.778], [0.72, 2.67, 18.202], [6.797, 1.081, 17.447], [5.649, 5.042, 11.657], [3.528, 4.81, 12.294], [7.025, 6.946, 17.054], [2.762, 6.012, 11.117], [2.428, 3.948, 13.443], [9.827, 2.936, 16.953], [4.288, 1.5, 16.612], [7.553, 9.123, 13.461], [2.195, 1.262, 13.344], [0.76, 10.034, 18.291], [4.225, 8.896, 11.954], [5.486, 9.428, 11.295], [0.616, 0.884, 10.734], [9.282, 1.535, 15.993], [0.012, 9.794, 15.553], [3.493, 2.44, 13.978]]}, "structure_after_r2SCAN": {"cell_angstrom": [10.5, 10.5, 29.0], "elements": "O O O O O O O O O O Si O O Si O Si O Si Si Si O O Si O Si Si O O O O O O O O O Si Si Si Si O O O O Si Si Si Si O O O O O O Si O Si Si Si O Si Si O O O Si O O O O O O O O O Hf O O Hf O O O O Hf Hf O Hf Hf O O O O O O O Hf Hf Hf O O O Hf O O O O Hf O O O O O Hf Hf O O O O Hf O O O Hf Hf O O Hf Hf O O O Hf O Hf O O Hf Hf O Hf O Hf O O O Be O O Ga O Ga Ga Ga Ga O O Ga O O Be O O O O", "tags": "1111110101100110011011001100011111101000000011001010110101000101010000002122121222221111211211111221122111122212122222112121221122222111112122111111111111111111111", "positions_angstrom": [[0.852, 1.519, 14.544], [6.521, 5.016, 13.098], [9.038, 9.701, 11.007], [1.797, 7.509, 11.856], [0.822, 5.967, 13.719], [6.055, 7.676, 19.683], [4.453, 9.65, 7.062], [1.98, 9.895, 13.034], [8.537, 1.467, 6.614], [9.94, 6.172, 11.444], [6.154, 4.736, 14.605], [7.376, 3.233, 5.301], [0.946, 4.693, 7.303], [5.329, 0.209, 16.527], [5.787, 0.332, 10.955], [6.876, 3.673, 9.224], [5.668, 2.308, 6.826], [6.628, 8.838, 14.693], [0.751, 2.485, 10.586], [7.638, 4.477, 6.342], [7.025, 4.609, 10.519], [7.03, 2.1, 9.567], [7.037, 1.801, 6.086], [3.736, 7.984, 9.121], [2.855, 8.61, 12.686], [10.114, 10.238, 9.902], [4.227, 7.091, 6.715], [0.634, 2.072, 6.894], [2.06, 8.692, 7.196], [9.956, 8.242, 12.977], [5.879, 3.24, 15.104], [4.542, 6.335, 10.86], [4.626, 5.342, 14.882], [10.078, 3.655, 10.583], [1.437, 5.505, 9.969], [10.15, 5.696, 7.326], [0.305, 6.954, 12.557], [1.544, 3.213, 7.632], [5.978, 0.838, 9.473], [6.539, 0.26, 5.709], [0.088, 8.867, 9.028], [5.784, 6.479, 8.691], [7.687, 3.846, 7.84], [4.573, 2.698, 7.952], [4.109, 6.915, 15.018], [5.137, 7.429, 9.794], [0.469, 8.68, 7.446], [9.09, 5.178, 6.201], [6.187, 8.354, 10.48], [5.279, 3.87, 8.866], [5.536, 7.637, 14.697], [10.352, 9.984, 6.67], [1.55, 2.654, 12.041], [8.905, 9.43, 12.616], [9.738, 0.863, 8.801], [10.067, 0.593, 14.762], [5.798, 6.813, 7.084], [10.337, 5.246, 10.172], [4.536, 1.378, 8.908], [9.944, 0.983, 7.2], [3.575, 8.362, 7.532], [7.571, 8.339, 15.969], [6.461, 5.6, 6.255], [4.753, 9.515, 17.45], [6.073, 9.755, 6.925], [9.299, 0.313, 13.352], [9.519, 5.755, 8.819], [6.605, 8.215, 6.773], [3.15, 3.108, 7.291], [6.627, 10.364, 8.341], [1.504, 2.949, 9.219], [10.481, 7.232, 6.929], [4.477, 1.098, 21.652], [9.612, 6.791, 15.666], [0.975, 7.819, 23.041], [0.972, 9.073, 21.458], [8.364, 9.28, 18.289], [6.224, 5.234, 21.941], [3.151, 7.623, 13.937], [0.977, 6.347, 21.653], [6.223, 3.86, 23.411], [7.971, 9.075, 21.458], [9.724, 5.236, 21.941], [4.477, 2.567, 23.043], [2.201, 4.206, 15.109], [1.174, 3.999, 19.25], [7.631, 0.894, 18.848], [5.164, 6.702, 17.218], [7.974, 6.35, 21.651], [3.086, 7.55, 19.144], [9.78, 4.692, 19.799], [0.978, 3.822, 21.461], [2.922, 6.722, 16.152], [6.385, 2.462, 19.49], [3.535, 5.933, 17.977], [1.182, 8.292, 19.236], [1.058, 0.894, 19.192], [2.726, 1.42, 23.469], [2.724, 3.861, 23.419], [7.954, 6.212, 18.284], [7.823, 4.254, 19.294], [9.72, 1.421, 23.468], [2.727, 6.671, 23.469], [5.981, 4.91, 19.826], [1.642, 5.019, 17.637], [3.986, 3.09, 15.656], [9.881, 4.379, 15.97], [6.224, 9.111, 23.416], [7.975, 1.103, 21.642], [4.475, 6.35, 21.65], [2.595, 10.101, 19.808], [9.722, -0.015, 21.942], [4.552, 3.26, 19.49], [6.223, 6.669, 23.468], [9.725, 6.671, 23.467], [4.481, 9.074, 21.456], [4.472, 3.822, 21.46], [2.724, -0.015, 21.941], [0.718, 7.402, 17.445], [8.395, 2.804, 18.09], [0.974, 1.098, 21.658], [4.655, 8.951, 19.331], [4.476, 7.819, 23.041], [9.675, 0.666, 19.861], [2.725, 9.112, 23.41], [7.975, 2.569, 23.037], [8.033, 7.895, 19.633], [2.585, 2.401, 19.549], [7.975, 3.827, 21.455], [6.229, 1.418, 23.466], [7.974, 7.82, 23.042], [9.723, 3.863, 23.412], [6.227, -0.018, 21.94], [2.933, 4.961, 19.821], [7.301, 5.427, 15.586], [0.97, 5.824, 15.836], [9.683, 8.559, 16.754], [5.8, 10.177, 15.05], [0.975, 2.571, 23.045], [6.188, -0.138, 19.851], [2.726, 5.233, 21.946], [9.72, 9.112, 23.413], [9.967, 7.575, 19.908], [4.246, 3.981, 17.62], [8.863, 5.468, 15.622], [0.562, 2.462, 18.001], [6.657, 0.8, 17.209], [5.59, 4.966, 11.576], [3.521, 4.689, 12.178], [6.885, 6.798, 16.863], [2.747, 5.959, 11.074], [2.397, 3.832, 13.306], [9.685, 2.756, 16.747], [4.152, 1.321, 16.448], [7.457, 8.979, 13.295], [2.07, 1.157, 13.244], [0.604, 9.823, 18.077], [4.16, 8.929, 11.907], [5.453, 9.427, 11.283], [0.584, 0.831, 10.731], [9.134, 1.312, 15.866], [-0.096, 9.619, 15.361], [3.418, 2.286, 13.836]]}, "run_times": ["melt and quench of 2 cells with the learned potential PET-MAD, 64 runs (163 atoms): 2,956 to 6,486 s each on 4 vCPUs (AMD EPYC).", "r²SCAN relaxation, 128 runs (163 atoms): 114 to 1,093 s each on 16 vCPUs (AMD EPYC, Intel Xeon).", "HSE06 single point, 4 runs (163 atoms): 380 to 1,127 s each on 16 vCPUs (AMD EPYC, Intel Xeon)."]}